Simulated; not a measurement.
{"formula": "YAg3P2S8", "space_group": "C2/c", "property": "electric field gradients and quadrupole couplings", "method": {"name": "r²SCAN", "program": "dft", "known_error": "In our tests on 74 crystals, 83 quadrupole couplings of various elements lay typically 10% from the measured ones, and within 25% four times in five, though small ones can be far off."}, "notes": ["The gradients are for atoms at rest. Vzz is the tensor's principal value of largest size. A coupling is the size of eQVzz/h, for the isotope's tabulated quadrupole moment Q (Stone, IAEA, INDC(NDS)-0833, 2021). A site's number counts its element's sites in the structure's order.", "The remaining notes are on the crystal's structure and ground state.", "r²SCAN puts Cu's and Ag's filled d levels too high, so such a compound's gap is typically 0.6 to 1.1 eV too narrow, and can close."], "structure": {"cell": {"a": 17.012, "b": 9.281, "c": 9.454, "beta": 123.32}, "sites": [["Ag", "4e", 0, 0.0681, 0.25], ["Ag", "8f", 0.151, 0.1138, 0.7749], ["Y", "4e", 0, 0.4672, 0.25], ["P", "8f", 0.098, 0.2575, 0.0679], ["S", "8f", 0.0419, 0.3224, 0.5803], ["S", "8f", 0.1251, 0.0527, 0.0235], ["S", "8f", 0.1346, 0.2636, 0.3123], ["S", "8f", 0.1684, 0.4057, 0.0195]], "relaxed_in": "r²SCAN", "starting_structure": "a calculated one from the Materials Project"}, "values": {"sites": {"Ag1": {"Vzz_1e21_V_per_m2": 7.1, "asymmetry": 0.52}, "Ag2": {"Vzz_1e21_V_per_m2": 6.36, "asymmetry": 0.47}, "Y": {"Vzz_1e21_V_per_m2": 4.89, "asymmetry": 0.67}, "P": {"Vzz_1e21_V_per_m2": 1.35, "asymmetry": 0.44}, "S1": {"Vzz_1e21_V_per_m2": 16.2, "asymmetry": 0.21, "Vzz_axis": "towards a neighbouring P", "isotope": "33S", "quadrupole_coupling_size_MHz": 27.2, "highest_NQR_line_MHz": 13.7}, "S2": {"Vzz_1e21_V_per_m2": 16.8, "asymmetry": 0.5, "Vzz_axis": "towards a neighbouring P", "isotope": "33S", "quadrupole_coupling_size_MHz": 28.2, "highest_NQR_line_MHz": 14.6}, "S3": {"Vzz_1e21_V_per_m2": 16.6, "asymmetry": 0.19, "Vzz_axis": "towards a neighbouring P", "isotope": "33S", "quadrupole_coupling_size_MHz": 27.8, "highest_NQR_line_MHz": 14.0}, "S4": {"Vzz_1e21_V_per_m2": 18.1, "asymmetry": 0.51, "Vzz_axis": "towards a neighbouring P", "isotope": "33S", "quadrupole_coupling_size_MHz": 30.3, "highest_NQR_line_MHz": 15.8}}}, "ground_state": {"method": "r²SCAN", "program": "dft", "energy_above_hull_meV_per_atom": 0, "magnetic_order": "none"}, "notes_on_the_results": {"notes": ["By Löwdin's projections, S2's p orbital along the axis of Vzz holds 1.20 electrons, and the two across it 1.74 each on average; S3's p orbital along the axis of Vzz holds 1.19 electrons, and the two across it 1.70 each on average; S4's p orbital along the axis of Vzz holds 1.19 electrons, and the two across it 1.73 each on average. These counts move charge from anions to cations, so they compare only between sites with like neighbours, and to about 0.03 electron. In our tests such counts followed large changes of a gradient, but not always those of about 10%."]}, "run_times": {"this_property": ["r²SCAN single point with electric field gradients (28 atoms, 72 k-points): 15 s on 16 vCPUs (Intel Xeon).", "r²SCAN single point (28 atoms, 72 k-points): 22 s on 16 vCPUs (AMD EPYC).", "Together these used 9.9 vCPU-minutes."]}}